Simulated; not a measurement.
{"formula": "EuYAl6(BO3)8", "space_group": "C2", "property": "effective masses", "method": {"name": "r²SCAN without spin–orbit coupling or phonons, as the bare bands' conductivity masses, averaged over each edge's carriers at 300 K", "program": "The DFT code and BoltzTraP2 26.3.1"}, "notes": ["A carrier's mass is the harmonic mean over directions.", "The distance to the next band is the least at one k-point, among the states within 0.1 eV of the edge.", "A density-of-states mass is that of one band with both spins which would hold as many carriers.", "Spin–orbit coupling on its heavy atoms can change the masses markedly.", "The moments are held in their order, which a real crystal may have lost at 300 K. Another order, even of nearly the same energy, can halve or double a heavy mass.", "Values are capped at 50 mₑ. A heavier mass is only rough, and the interpolation's noise can make it far too light.", "The calculated cell is nearly 2 copies of a smaller one. That folds the bands, so the next band can be the same one, brought from another wavevector.", "The remaining notes are on the crystal's structure and ground state.", "r²SCAN puts Eu's filled 4f levels too high, which narrows the gap of a compound of divalent Eu or closes it, and its volume can be 5% too small. It also binds trivalent Eu too weakly, by about 0.6 eV for each Eu atom beyond its usual error, in our test against measurement.", "Beside the open 4f shell of trivalent Ce, Eu or Yb, the gap in r²SCAN usually opens at the 4f levels, and was 4 to 8 times too narrow in our tests on five oxides.", "r²SCAN can choose the wrong magnetic order, or give one to a crystal that really has none."], "caution": "Some of these results are doubtful; see the notes after them.", "values": {"electron_mass_mₑ": 40, "electron_masses_by_direction_mₑ": {"along a": 18, "along b": "over 50", "normal to the ab plane": "over 50"}, "electron_density_of_states_mass_mₑ": 13, "effective_density_of_conduction_states_at_300_K_per_cm3": 1.2e+21, "distance_to_the_next_conduction_band_of_its_spin_eV": "over 5", "distance_to_the_conduction_bottom_of_the_other_spin_eV": 3.89, "hole_mass_mₑ": 29, "hole_masses_by_direction_mₑ": {"along b": 18, "at 2° from the normal to the bc plane": 26, "at 2° from c": "over 50"}, "hole_density_of_states_mass_mₑ": 12, "effective_density_of_valence_states_at_300_K_per_cm3": 1.1e+21, "distance_to_the_next_valence_band_of_its_spin_eV": 0.0, "distance_to_the_valence_top_of_the_other_spin_eV": 0.04}, "structure": {"cell": {"a": 7.258, "b": 9.258, "c": 11.046, "beta": 102.78}, "sites": [["Eu", "2a", 0, -0.0111, 0], ["Y", "2b", 0, 0.4965, 0.5], ["Al", "2a", 0, 0.5602, 0], ["Al", "2b", 0, 0.0563, 0.5], ["Al", "4c", 0.0563, 0.2225, 0.2773], ["Al", "4c", 0.0552, 0.7222, 0.7755], ["B", "4c", 0.1899, 0.28, 0.9709], ["B", "4c", 0.1921, 0.7777, 0.4721], ["B", "4c", 0.2503, 0.0018, 0.75], ["B", "4c", 0.2475, 0.4432, 0.7477], ["O", "4c", 0.0606, 0.6984, 0.3912], ["O", "4c", 0.0617, 0.2006, 0.8893], ["O", "4c", 0.0859, 0.3768, 0.6857], ["O", "4c", 0.0942, 0.8724, 0.193], ["O", "4c", 0.1018, 0.0759, 0.6758], ["O", "4c", 0.1013, 0.5762, 0.1758], ["O", "4c", 0.1581, 0.2052, 0.4543], ["O", "4c", 0.1557, 0.7116, 0.9551], ["O", "4c", 0.1818, 0.4268, 0.9829], ["O", "4c", 0.1874, 0.9245, 0.4846], ["O", "4c", 0.2503, 0.0921, 0.2493], ["O", "4c", 0.2496, 0.8524, 0.7502]], "relaxed_in": "r²SCAN", "starting_structure": "a calculated one from the Materials Project"}, "ground_state": {"method": "r²SCAN", "program": "dft", "energy_above_hull_meV_per_atom": 0, "magnetic_order": "ferromagnetic", "kind_of_order_is_decided_in_this_method": false}, "notes_on_the_results": {"notes": ["Electrons: 17.7 mₑ along a, 54 along b and 6600 normal to the ab plane, with a harmonic mean of 39.9. Their density-of-states mass, that of one band with both spins which would hold as many carriers as all their valleys do, is 12.9 mₑ. At the edge's own wavevector, the next band of its spin lies 5.68 eV higher. Among the states within 0.1 eV of the edge, that vertical distance falls to about 5.58 eV. The other spin's edge lies about 3.89 eV higher.", "Holes: 18.3 mₑ along b, 26.1 at 2° from the normal to the bc plane and 98 at 2° from c, with a harmonic mean of 29.1. Their density-of-states mass, that of one band with both spins which would hold as many carriers as all their valleys do, is 12.3 mₑ. At the edge's own wavevector, the next band of its spin lies 0.02 eV lower. Among the states within 0.1 eV of the edge, that vertical distance falls to zero. The other spin's edge lies about 0.04 eV lower.", "The gap of these bands, 0.44 eV, is well under HSE06's, 2.93, so their edges may be other states than the real ones, or have other shapes.", "The remaining notes are on the crystal's structure and ground state.", "Its Eu has a moment of about 6 μB, which marks it as trivalent, or nearly so. The real trivalent ion has no moment in its ground state, since its orbital moment, which is left out here, cancels its spin. r²SCAN also puts its one empty majority-spin 4f level at or just above the Fermi level, which closes any real gap or makes it far too narrow.", "The magnetic order is undecided, since the lowest states are too close to rank with confidence."], "on_the_method": {"known_error": "We have no test on magnets or on bands as narrow as its electrons' and holes', whose masses depend strongly on the functional, and whose real carriers often hop as small polarons."}}, "run_times": {"this_property": ["r²SCAN single point with band energies, 6 runs (40 atoms, 120 k-points, spin-polarised): from 87 s (bands at 9 k-points) to 8.6 min (bands at 320 k-points) on 16 vCPUs (Intel Xeon), summing to 24 min.", "BoltzTraP2, band interpolation and Boltzmann transport (40 atoms, 15 bands, 188 irreducible k-points): 5 s on 4 vCPUs (AMD EPYC).", "Together these used 6.4 vCPU-hours."]}}